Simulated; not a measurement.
{"formula": "Na2PbCoO4", "space_group": "I-4", "property": "relaxed structure and formation energy", "method": {"name": "r²SCAN+U (U = 2.3 eV on Co)", "program": "dft", "known_error": "On oxides and halides with a U in our tests, it missed measured formation enthalpies by 0.03 eV per atom and volumes by 1% on average. Its competing phases and elements may have used any of our builds. Put on one zero, their energies agreed within 0.13 meV per atom in nine of ten, but about one magnetic run in fifty ended in another state."}, "notes": ["A learned potential took the relaxation's first steps, and DFT finished it. No distortion of lower symmetry was looked for, except any that an order of spins or orbitals brings, so the crystal may be unstable against one.", "The values with spin–orbit coupling rest on a further run, with no atom moved and the spins started along c. All the others leave it out. In our tests on four compounds of Pb, formation energies lay 0.12 eV per atom below measured enthalpies on average without the coupling, and 0.03 below with it.", "The hull is built from a list of measured and predicted phases of these elements, in the same method. Most of those were relaxed by a learned potential and then loosely by DFT, which in a few left the potential's cell as it was.", "The energies of the metals with a U, and of O₂, F₂ and Cl₂, each have a shift that is fitted to measured formation enthalpies.", "A label such as Na1 counts that element's sites, in the structure's order.", "The formation energy is relative to bcc Na, fcc Pb, Co's fitted energy and O₂'s fitted energy.", "Our list of phases has no other structure of this formula, so none was compared.", "In our tests on oxides, the gap in r²SCAN with a U missed measured ones by 0.5 eV on average, and was about as often too wide as too narrow.", "r²SCAN+U can choose the wrong magnetic order, or give one to a crystal that really has none."], "caution": "Some of these results are doubtful; see the notes after them.", "structure": {"cell": {"a": 5.55, "c": 7.456}, "sites": [["Na", "2a", 0, 0, 0], ["Na", "2c", 0, 0.5, 0.25], ["Pb", "2b", 0, 0, 0.5], ["Co", "2d", 0, 0.5, 0.75], ["O", "8g", 0.2056, 0.2542, 0.6396]], "relaxed_in": "r²SCAN+U (U = 2.3 eV on Co)", "before_relaxation": {"source": "a calculated one from the Alexandria database", "space_group": "I-4", "cell": {"a": 5.538, "c": 7.984}, "sites": [["Na", "2a", 0, 0, 0], ["Na", "2c", 0, 0.5, 0.25], ["Pb", "2b", 0, 0, 0.5], ["Co", "2d", 0, 0.5, 0.75], ["O", "8g", 0.2029, 0.2583, 0.6383]]}}, "values": {"formation_energy_eV_per_atom": -1.375, "energy_above_hull_meV_per_atom": 145, "band_gap_eV": 0.25, "gap_is_direct": false, "least_direct_gap_eV": 0.4, "density_g_per_cm3": 5.44, "volume_Å3_per_atom": 14.36, "magnetic_order": "ferromagnetic", "kind_of_order_is_decided_in_this_method": true, "net_moment_μB_per_formula_unit": 3.0, "formation_energy_with_spin_orbit_eV_per_atom": -1.35, "band_gap_with_spin_orbit_eV": 0.24, "dimensions_of_bonding": 3, "is_polar": false, "nearest_neighbours_Å": {"Co–O": 1.96, "Pb–O": 2.09, "Na–O": 2.31}, "neighbours": {"Na1": "4 O at 2.37 Å [NaO₄, with angles of 101 and 128°]", "Na2": "4 O at 2.31 Å [NaO₄, with angles of 97 and 138°]", "Pb": "4 O at 2.09 Å [PbO₄ tetrahedron, angles 104 to 120°]", "Co": "4 O at 1.96 Å [CoO₄, with angles of 100 and 130°]", "O": "1 Co at 1.96 Å, 1 Pb at 2.09 Å and 2 Na at 2.31 and 2.37 Å"}, "shortest_distances_of_other_pairs_Å": {"Na–Na": 3.34, "Na–Pb": 3.34, "Na–Co": 3.34, "Pb–Co": 3.34}, "lowest_mixture_of_other_formulas": [{"formula": "NaCoO2", "space_group": "R-3m", "share_of_atoms": 0.5, "formation_energy_eV_per_atom": -1.532, "structure_is_from": "the Materials Project"}, {"formula": "Na2PbO3", "space_group": "C2/c", "share_of_atoms": 0.375, "formation_energy_eV_per_atom": -1.568, "structure_is_from": "the Materials Project"}, {"formula": "PbO", "space_group": "P4/nmm", "share_of_atoms": 0.125, "formation_energy_eV_per_atom": -1.322, "structure_is_from": "the Materials Project"}], "energy_above_that_mixture_meV_per_atom": 145}, "notes_on_the_results": {"notes": ["Through its 4 O, each Na shares corners with 4 Na (Na–O–Na 91°), 4 Pb and 4 Co. Through its 4 O, Pb shares corners with 8 Na and 4 Co. Through its 4 O, Co shares corners with 8 Na and 4 Pb.", "Occupations of the d shells' natural orbitals, out of 1 for each spin, with U = 2.3 eV on Co: Co, majority 1.00, 0.99 × 3, 0.97 and minority 0.98, 0.96, 0.15, 0.09 × 2.", "The electrons with a U may settle in several states, and this is the lowest that a search found in this cell.", "The band gap runs from the top of the valence bands at the zone-boundary point k = (0.5, 0.5, 0.5) in the minority spin to the bottom of the conduction bands at Γ in the other. The least direct gap within one spin lies at Γ. Here k is in the reciprocal axes of the conventional cell.", "Spin–orbit coupling changes the gap by at most a third, and on average narrows the direct gaps by under a third of the least one, so the bands are taken not to be inverted by it."]}, "run_times": {"relaxation_and_ground_state": ["The learned potential PET-OMat, first guess at the structure, which DFT may not use (8 atoms): 7 s on 4 vCPUs (AMD EPYC).", "r²SCAN+U single point, 11 runs (spin-polarised): from 6 s (8 atoms, 4×4×4 k-mesh, light settings) to 61 s (8 atoms, 8×8×8 k-mesh) on 4 vCPUs, summing to 4.0 min.", "r²SCAN+U single point, 6 runs (spin-polarised): from 8 s (32 atoms, 4×4×4 k-mesh, light settings) to 41 s (16 atoms, 256 k-points) on 16 vCPUs, summing to 1.9 min.", "r²SCAN+U search for the lowest filling of the orbitals, 2 runs (8 atoms, 3×3×3 k-mesh, spin-polarised, light settings): 14 to 24 s each on 4 vCPUs (Intel Xeon).", "r²SCAN+U relaxation, 2 runs (8 atoms, spin-polarised): 4 s (192 k-points, 2 steps) and 7 s (144 k-points, 7 steps) on 16 vCPUs (AMD EPYC).", "r²SCAN+U single point (8 atoms, 192 k-points, light settings): 18 s on 4 vCPUs (Intel Xeon).", "r²SCAN+U single point with band energies (8 atoms, 8×8×8 k-mesh, bands at 149 k-points, spin-polarised): 25 s on 16 vCPUs (Intel Xeon).", "r²SCAN+U single point with band energies, 2 runs (8 atoms, spin-polarised): 25 s (5×5×5 k-mesh, bands at 12 k-points) and 33 s (8×8×8 k-mesh, bands at 16 k-points) on 4 vCPUs (Intel Xeon).", "r²SCAN+U+SOC single point with band energies (8 atoms, 5×5×5 k-mesh, bands at 12 k-points): 33 s on 4 vCPUs (Intel Xeon).", "r²SCAN+U+SOC single point with band energies (8 atoms, 5×5×5 k-mesh, with a search for the band edges over many further k-points): 14 s on 16 vCPUs (Intel Xeon).", "Together these used 70 vCPU-minutes."]}}